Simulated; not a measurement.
{"title": "On β-ZrF₄(100) with one added ZrF₄ unit, one Zr atom takes 2 CH₃ in exchange for the surface's halide", "sort": "ligand exchange", "process": "A model of a step in thermal atomic layer etching. Materials and reagents are varied systematically, so this pair needn't be a known or workable etch.", "surface": "β-ZrF₄(100) with one added ZrF₄ unit. The reacting atom is the added Zr. As prepared it has 6 F as neighbours, of which 2 F are terminal. But the starting surface here is a rebuilt form that a search found, 0.06 eV below the prepared one in r²SCAN+rVV10, in which the Zr atom has 6 F as neighbours.", "notation": "Each energy is that of its equation's right side less the left, so it's negative where energy is released. What isn't in square brackets is a gas.", "series": [{"series": "On fluorides and fluorinated surfaces, a metal atom takes 2 CH₃ in exchange for the surface's halide", "what_changes": "the surface", "here": "β-ZrF₄(100) with one added ZrF₄ unit"}, {"series": "On surfaces of ZrF₄, a metal atom takes 2 CH₃ in exchange for the surface's halide", "what_changes": "the face or the site", "here": "β-ZrF₄(100) with one added ZrF₄ unit"}, {"series": "On β-ZrF₄(100) with one added ZrF₄ unit, one Zr atom takes 2 of an anionic ligand in exchange for the surface's halide", "what_changes": "the ligand", "here": "CH₃"}, {"series": "On β-ZrF₄(100) with one added ZrF₄ unit, one Zr atom takes one CH₃ after another", "what_changes": "their number", "here": 2}], "method": {"slab": "The slab was cut from the crystal, at r²SCAN+rVV10's lattice, as a stoichiometric and nonpolar one whose ending the learned potential PET-MAD chose. Both its sides were relaxed in r²SCAN+rVV10 before its lowest atoms were held. One formula unit was then put on top, in the lowest place that the potential found, as a model of a rough surface. A search with that potential then led to a lower form of its top, which DFT confirmed and relaxed. For this record DFT relaxed all but the 54 held atoms of the slab's 165 (Zr₃₃F₁₃₂), in a periodic cell of 12.59 by 12.59 Å at 75° (1.54 nm²) that is 35 Å high.", "dft": "Plane-wave PAW DFT in our DFT code, with a cutoff of 570 eV (around which the plane waves fade out), the Γ point alone, Gaussian smearing of 0.02 eV and a dipole correction. Each gas is one molecule in a box, at the same cutoff. Structures were converged on r²SCAN+rVV10's own forces, to 0.03 eV/Å unless a doubt says otherwise, by our optimiser, in which a learned potential only chooses the next point. Each energy is then a single point with a search for lower electronic states, magnetic ones included. The values in HSE06-D3(BJ), rev-vdW-DF2, RPBE and ωB97M-V are such single points on r²SCAN+rVV10's structures, and not those methods' own minima or saddles. RPBE has no dispersion term, so can put a state that dispersion binds, as it does a large adsorbed molecule, far too high.", "search": "Each changed surface was searched with the potential PET-MAD-S 1.6, learned from r²SCAN without spin, with D3(BJ) added, in 144 to 528 relaxations from random starts, short hot dynamics, ligands placed anew and hops of anions. Only forms in which every ligand is whole and bonded to the reacting atom, and no other metal atom has moved by over 1.6 Å, were counted. Those counts include a deeper search, from new starts and with more moves of anions, for the surface with 2 CH₃ on its Zr atom and 2 F fewer and the surface without its Zr atom and 4 F. The vacancy was also searched without the limit on moves, which gained 0.1 eV at most. More starts were then made from these states' forms and their relatives' (with other ligands, or more or fewer, on this slab or a like one), and most were first relaxed and ranked with a second learned potential. Such a start led DFT to the given form of [the starting surface]. This record's counts and times leave out that ranking, and the starts that weren't kept. Molecules' shapes and spins were searched with the learned potential OrbMol-v2. DFT relaxed the lowest one or few of each, and its own lowest is given. A lower form may exist.", "crystal": "The bulk crystal is ZrF₄ in the space group C2/c, relaxed in r²SCAN+rVV10, with a 3×3×4 mesh of k-points."}, "known_errors": ["This sort missed our check against the temperatures at which chlorosilanes and TiCl₄ begin to etch fluoride powders, which tests only an order. Over 17 cases, the energy of an atom's whole removal from one flat face in r²SCAN+rVV10 put 28 of 38 like pairs (74%) in the measured order, where the mark was 75% and chance gives 50%. Those cases rest on seven slabs, and no other ligand or sort of surface was tested.", "A search with twice the effort and another seed led DFT to a form of one of the changed surfaces over 0.1 eV lower in 11 of 46 repeated cases (by up to 1.33 eV). Those repeats were made without any deeper search. On halides, slabs with 1.5 to 2.1 times the atoms changed 12 cases' energies by 0.076 eV on average (2.1% of their mean size), and by at most 0.22. VASP, on the same structures and where it found the same total moments, changed 26 cases' energies by 0.035 eV on average (1.3% of their mean size), and by at most 0.18. A finer k-mesh changed 24 cases' energies by 0.007 eV on average (0.2% of their mean size), and by at most 0.08.", "With two or more ligands on the atom, one search alone can miss a far lower form. ", "Molecules and crystals passed our check of the changes between like cases, against measured or tabulated enthalpies, which include the vibrations that these energies lack. r²SCAN+rVV10's mean errors, with their shares of the enthalpies' mean size, were 0.17 eV (5%) for 19 sublimations of halides, 0.10 eV (9%) for 13 gaseous dimers and adducts, 0.31 eV (33%) for 9 gas reactions that each exchange two to four F for Cl (half of it from InF₃ alone) and 0.33 eV (35%) for 4 reactions that form gaseous acetylacetonates. In the first two groups its values mostly lie above the enthalpies. On r²SCAN+rVV10's structures the four shares were 4, 8, 50 and 52% in HSE06-D3(BJ); 11, 10, 39 and 46% in rev-vdW-DF2; 43, 42, 41 and 53% in RPBE; 4, 5, 35 and 24% in ωB97M-V.", "Energies are electronic ones, extrapolated to no smearing, with no zero-point, thermal or entropy terms and no spin–orbit coupling. They hold for this slab and coverage, and the slab's size wasn't varied for this case.", "These are differences between minima. No barrier was calculated, nor any decomposition of the ligands, and each gas is the one written molecule, though some would condense or form larger ones."], "values": [{"quantity": "energy to take up the last ligand from its acid", "definition": "[the surface with 1 CH₃ on its Zr atom and 1 F fewer] + CH₄ → [the surface with 2 CH₃ on its Zr atom and 2 F fewer] + HF", "eV": {"r²SCAN+rVV10": 2.42, "HSE06-D3(BJ)": 2.45, "rev-vdW-DF2": 2.5, "ωB97M-V": 2.35}}, {"quantity": "energy for the atom to leave with its ligands", "definition": "[the surface with 2 CH₃ on its Zr atom and 2 F fewer] → [the surface without its Zr atom and 4 F] + ZrF₂(CH₃)₂", "eV": {"r²SCAN+rVV10": 2.08, "HSE06-D3(BJ)": 1.57, "rev-vdW-DF2": 1.24, "RPBE": -0.85, "ωB97M-V": 2.08}, "agreement": "The 4 methods with dispersion agree on the sign, and span 0.84 eV, or 40% of r²SCAN+rVV10's value. RPBE, without dispersion, has the opposite sign to r²SCAN+rVV10."}, {"quantity": "energy for the atom to leave as its plain halide", "definition": "[the starting surface] → [the surface without its Zr atom and 4 F] + ZrF₄", "eV": {"r²SCAN+rVV10": 2.1, "HSE06-D3(BJ)": 1.54, "rev-vdW-DF2": 1.21, "RPBE": -0.87, "ωB97M-V": 2.12}, "agreement": "The 4 methods with dispersion agree on the sign, and span 0.91 eV, or 43% of r²SCAN+rVV10's value. RPBE, without dispersion, has the opposite sign to r²SCAN+rVV10."}, {"quantity": "energy of the whole removal from this site", "definition": "[the starting surface] + 2 CH₄ → [the surface without its Zr atom and 4 F] + ZrF₂(CH₃)₂ + 2 HF", "eV": {"r²SCAN+rVV10": 6.97, "HSE06-D3(BJ)": 6.16, "rev-vdW-DF2": 5.98, "RPBE": 3.88, "ωB97M-V": 6.88}, "agreement": "The 4 methods with dispersion agree on the sign, and span 0.99 eV, or 14% of r²SCAN+rVV10's value. RPBE, without dispersion, has the same sign as r²SCAN+rVV10."}, {"quantity": "energy of the whole removal from the bulk crystal", "definition": "[one Zr atom's share of the bulk crystal] + 2 CH₄ → ZrF₂(CH₃)₂ + 2 HF", "eV": {"r²SCAN+rVV10": 7.46, "HSE06-D3(BJ)": 6.91, "rev-vdW-DF2": 6.66, "RPBE": 5.12, "ωB97M-V": 7.38}, "agreement": "The 4 methods with dispersion agree on the sign, and span 0.80 eV, or 11% of r²SCAN+rVV10's value. RPBE, without dispersion, has the same sign as r²SCAN+rVV10."}, {"quantity": "energy to take up the last ligand from another reagent", "definition": "[the surface with 1 CH₃ on its Zr atom and 1 F fewer] + Al(CH₃)₃ → [the surface with 2 CH₃ on its Zr atom and 2 F fewer] + AlF(CH₃)₂", "eV": {"r²SCAN+rVV10": 0.25, "rev-vdW-DF2": 0.4, "ωB97M-V": 0.23}}, {"quantity": "energy of the whole removal from this site by that reagent", "definition": "[the starting surface] + 2 Al(CH₃)₃ → [the surface without its Zr atom and 4 F] + ZrF₂(CH₃)₂ + 2 AlF(CH₃)₂", "eV": {"r²SCAN+rVV10": 2.63, "HSE06-D3(BJ)": 2.08, "rev-vdW-DF2": 1.78, "RPBE": -0.24, "ωB97M-V": 2.65}, "agreement": "The 4 methods with dispersion agree on the sign, and span 0.87 eV, or 33% of r²SCAN+rVV10's value. RPBE, without dispersion, has the opposite sign to r²SCAN+rVV10."}], "notes": ["HSE06-D3(BJ), rev-vdW-DF2 and above all RPBE put the prepared surface below the rebuilt one, which shifts their values wherever only one side is rebuilt.", "In the search for the surface with 1 CH₃ on its Zr atom and 1 F fewer, the learned potential met a form 1.34 eV below its own lowest, in which a ligand broke up or bonded to another atom than a metal's, and which DFT didn't calculate. That potential is unreliable where electrons pass to such a metal: it put a hydride on ZrF₄ 2.2 eV lower with its H moved to an F, which in r²SCAN+rVV10 is 2.7 eV higher.", "In the search for the surface with 2 CH₃ on its Zr atom and 2 F fewer, the learned potential met a form 3.24 eV below its own lowest, in which a ligand broke up or bonded to another atom than a metal's, and which DFT didn't calculate. That potential is unreliable where electrons pass to such a metal: it put a hydride on ZrF₄ 2.2 eV lower with its H moved to an F, which in r²SCAN+rVV10 is 2.7 eV higher.", "With 2 CH₃, a form with a ligand on a neighbouring atom may lie lower."], "states": {"about": "All of these are r²SCAN+rVV10's, unless a key names another method. An atom's number is its place in the cell, and a bonded neighbour is any atom within about 1.3 times the sum of the covalent radii. A slab's gap and edges are those of the whole thin slab at its k-points, surface states and underside included, so they aren't the material's own. Where a molecule has no bound empty level, its LUMO is a state of its box. The dipole is the whole cell's, and is positive where its positive end is on top. Numbers differ from state to state. Positions are those of the reacting atom, its ligands and their bonded neighbours, or of the atoms around a vacancy, with the vacuum along +z.", "each": [{"state": "the starting surface", "formula": "Zr₃₃F₁₃₂", "other_starts_relaxed_by_dft_lie_higher_by_eV": [0.06], "bonded_neighbours_Å": {"Zr161": "F164 1.88, F146 2.00, F165 2.04, F162 2.07, F141 2.07, F163 2.08"}, "bonds_that_tie_it_to_the_surface_Å": {"Zr161": [2.0, 2.04, 2.07, 2.07, 2.08]}, "bader_charges_e": {"Zr161": 2.88}, "gap_eV": {"r²SCAN+rVV10": 5.35, "HSE06-D3(BJ)": 6.89}, "band_edges_from_the_vacuum_eV": {"r²SCAN+rVV10": {"highest_filled": -10.2, "lowest_empty": -4.84}, "HSE06-D3(BJ)": {"highest_filled": -11.37, "lowest_empty": -4.48}}, "dipole_e_Å": 0.36, "positions_Å": "F141 9.02 8.54 17.37; F146 10.94 7.50 18.76; Zr161 9.47 8.69 19.39; F162 7.69 9.72 19.18; F163 10.50 10.39 18.79; F164 9.75 8.88 21.24; F165 8.31 7.00 19.41"}, {"state": "the surface with 1 CH₃ on its Zr atom and 1 F fewer", "formula": "Zr₃₃CH₃F₁₃₁", "other_starts_relaxed_by_dft_lie_higher_by_eV": [0.15, 0.61, 0.61], "bonded_neighbours_Å": {"Zr160": "F163 1.89, F145 2.06, F164 2.14, F161 2.17, F162 2.21, C165 2.18"}, "bonds_that_tie_it_to_the_surface_Å": {"Zr160": [2.06, 2.14, 2.17, 2.21]}, "ligands'_bonds_to_metal_atoms_Å": ["CH₃: C165–Zr160 2.18"], "rise_from_its_starting_place_Å": 0.37, "bader_charges_e": {"Zr160": 2.68, "C165": -0.49, "sum over the ligands": -0.43}, "gap_eV": {"r²SCAN+rVV10": 2.26, "HSE06-D3(BJ)": 3.28}, "dipole_e_Å": 0.14}, {"state": "the surface with 2 CH₃ on its Zr atom and 2 F fewer", "formula": "Zr₃₃C₂H₆F₁₃₀", "other_starts_relaxed_by_dft_lie_higher_by_eV": [0.05, 0.09, 0.13], "bonded_neighbours_Å": {"Zr159": "F162 2.14, F163 2.22, F161 2.23, F160 2.23, F147 2.27, C164 2.20, C168 2.20"}, "bonds_that_tie_it_to_the_surface_Å": {"Zr159": [2.14, 2.22, 2.23, 2.23, 2.27]}, "ligands'_bonds_to_metal_atoms_Å": ["CH₃: C164–Zr159 2.20", "CH₃: C168–Zr159 2.20"], "rise_from_its_starting_place_Å": 0.1, "bader_charges_e": {"Zr159": 2.52, "C164": -0.46, "C168": -0.46, "sum over the ligands": -0.9}, "gap_eV": {"r²SCAN+rVV10": 2.02, "HSE06-D3(BJ)": 3.02}, "band_edges_from_the_vacuum_eV": {"r²SCAN+rVV10": {"highest_filled": -6.85, "lowest_empty": -4.83}, "HSE06-D3(BJ)": {"highest_filled": -7.49, "lowest_empty": -4.48}}, "dipole_e_Å": 0.36, "positions_Å": "F147 11.60 7.73 18.68; Zr159 9.68 8.65 19.49; F160 7.72 9.59 19.01; F161 10.85 10.36 18.67; F162 8.28 7.05 19.24; F163 9.35 8.46 17.30; C164 10.33 7.29 21.10; H165 9.57 7.22 21.88; H166 10.53 6.29 20.71; H167 11.25 7.68 21.55; C168 9.45 10.16 21.07; H169 10.38 10.28 21.63; H170 9.15 11.13 20.67; H171 8.67 9.82 21.77"}, {"state": "CH₄", "formula": "CH₄", "bonded_neighbours_Å": {"H1": "C2 1.09"}, "bader_charges_e": {"H1": -0.01, "C2": 0.02}}, {"state": "HF", "formula": "HF", "bonded_neighbours_Å": {"H1": "F2 0.92"}, "bader_charges_e": {"H1": 0.72, "F2": -0.72}}, {"state": "the surface without its Zr atom and 4 F", "formula": "Zr₃₂F₁₂₈", "other_starts_relaxed_by_dft_lie_higher_by_eV": [0.28], "bonded_neighbours_Å": {"F141": "Zr21 1.88", "F160": "Zr23 1.87", "Zr21": "F141 1.88, F142 1.91, F114 2.12, F111 2.14, F127 2.17, F110 2.21, F128 2.25", "Zr30": "F147 1.87, F128 2.02, F117 2.04, F134 2.04, F139 2.05, F109 2.12", "Zr26": "F148 1.87, F118 2.07, F122 2.08, F120 2.08, F125 2.10, F126 2.15, F121 2.20", "Zr22": "8 F at 2.07 to 2.14"}, "gap_eV": {"r²SCAN+rVV10": 5.56, "HSE06-D3(BJ)": 7.06}, "dipole_e_Å": 0.02, "positions_Å": "Zr21 5.99 9.62 17.95; Zr22 8.85 8.41 15.14; Zr26 12.36 7.21 17.04; Zr30 7.30 5.73 17.91; F141 6.92 10.15 19.50; F160 11.33 11.30 18.92"}, {"state": "ZrF₂(CH₃)₂", "formula": "ZrC₂H₆F₂", "bonded_neighbours_Å": {"Zr1": "F3 1.91, F2 1.91, C4 2.21, C8 2.21"}, "bader_charges_e": {"Zr1": 2.47, "F2": -0.7, "F3": -0.7, "C4": -0.53, "C8": -0.53}, "homo_lumo_gap_eV": {"r²SCAN+rVV10": 4.85, "HSE06-D3(BJ)": 5.86}, "positions_Å": "Zr1 8.33 8.70 8.25; F2 7.22 9.67 7.05; F3 9.02 9.70 9.71; C4 10.02 7.83 7.11; H5 10.71 8.59 6.74; H6 10.60 7.15 7.75; H7 9.66 7.26 6.25; C8 7.19 6.97 9.04; H9 7.81 6.39 9.74; H10 6.28 7.27 9.57; H11 6.90 6.30 8.23"}, {"state": "ZrF₄", "formula": "ZrF₄", "bonded_neighbours_Å": {"Zr1": "F5 1.90, F3 1.90, F2 1.90, F4 1.90"}, "bader_charges_e": {"Zr1": 2.75, "F5": -0.69}}, {"state": "Al(CH₃)₃", "formula": "AlC₃H₉", "bonded_neighbours_Å": {"Al1": "C2 1.95, C10 1.95, C6 1.95"}, "bader_charges_e": {"Al1": 2.35, "C10": -0.75}}, {"state": "AlF(CH₃)₂", "formula": "AlC₂H₆F", "bonded_neighbours_Å": {"Al1": "F2 1.66, C3 1.94, C7 1.94"}, "bader_charges_e": {"Al1": 2.41, "F2": -0.89, "C7": -0.77}}]}, "run_times": ["r²SCAN+rVV10 relaxation in our DFT code, with the learned potential PET-MAD choosing the steps, 14 runs (160 to 171 atoms): 61 to 524 s each on 16 vCPUs (AMD EPYC, AMD EPYC 9755, Intel Xeon).", "r²SCAN+rVV10 single point in our DFT code, with a search for lower electronic states, 14 runs (160 to 171 atoms): 142 to 579 s each on 16 vCPUs (AMD EPYC, AMD EPYC 9755, Intel Xeon).", "search for low forms with the learned potential PET-MAD and D3(BJ), 7 runs (160 to 171 atoms): 2,609 to 7,468 s each on 16 vCPUs (AMD EPYC, Intel Xeon).", "search for low forms with the learned potential PET-MAD and D3(BJ) (165 atoms): 3,458 s on 32 vCPUs (AMD EPYC).", "rev-vdW-DF2 single point in our DFT code, with a search for lower electronic states, 5 runs (160 to 171 atoms): 96 to 187 s each on 16 vCPUs (AMD EPYC, AMD EPYC 9755).", "RPBE single point in our DFT code, with a search for lower electronic states, 5 runs (160 to 171 atoms): 77 to 147 s each on 16 vCPUs (AMD EPYC, AMD EPYC 9755, Intel Xeon).", "HSE06-D3(BJ) single point in our DFT code, with a search for lower electronic states (165 atoms): 23 s on one H100.", "ωB97M-V single point in our DFT code, with a search for lower electronic states (165 atoms): 79 s on one H100.", "HSE06-D3(BJ) single point in our DFT code, with a search for lower electronic states, 4 runs (160 to 171 atoms): 21 to 30 s each on one H200.", "ωB97M-V single point in our DFT code, with a search for lower electronic states, 4 runs (160 to 171 atoms): 59 to 82 s each on one H200.", "search for a molecule's low forms with the learned potential OrbMol-v2, 6 runs (2 to 13 atoms): 12 to 21 s each on 8 vCPUs (AMD EPYC, Intel Xeon).", "r²SCAN+rVV10 relaxation of a molecule in our DFT code, with the learned potential OrbMol-v2 choosing the steps, 6 runs (2 to 13 atoms): 12 to 46 s each on 16 vCPUs (AMD EPYC).", "r²SCAN+rVV10 single point of a molecule in our DFT code, with a search for lower electronic states, 6 runs (2 to 13 atoms): 32 to 101 s each on 8 vCPUs (AMD EPYC).", "rev-vdW-DF2 single point of a molecule in our DFT code, with a search for lower electronic states, 6 runs (2 to 13 atoms): 18 to 47 s each on 8 vCPUs (AMD EPYC).", "RPBE single point of a molecule in our DFT code, with a search for lower electronic states, 6 runs (2 to 13 atoms): 9 to 28 s each on 8 vCPUs (AMD EPYC).", "HSE06-D3(BJ) single point of a molecule in our DFT code, with a search for lower electronic states, 4 runs (2 to 13 atoms): 19 to 41 s each on 8 vCPUs (AMD EPYC).", "ωB97M-V single point of a molecule in our DFT code, with a search for lower electronic states, 2 runs (2 to 5 atoms): 66 to 72 s each on 8 vCPUs (AMD EPYC).", "HSE06-D3(BJ) single point of a molecule in our DFT code, with a search for lower electronic states, 2 runs (5 to 11 atoms): 12 to 14 s each on one H200.", "ωB97M-V single point of a molecule in our DFT code, with a search for lower electronic states (11 atoms): 16 s on one H100.", "ωB97M-V single point of a molecule in our DFT code, with a search for lower electronic states, 3 runs (5 to 13 atoms): 14 to 19 s each on one H200.", "a run of our DFT code that needed more memory, 2 runs (10 to 13 atoms): 31 to 49 s each on 8 vCPUs (AMD EPYC).", "r²SCAN+rVV10 single point of the bulk crystal in our DFT code, with a search for lower electronic states (30 atoms): 18 s on 16 vCPUs (AMD EPYC).", "rev-vdW-DF2 single point of the bulk crystal in our DFT code, with a search for lower electronic states (30 atoms): 11 s on 16 vCPUs (AMD EPYC).", "RPBE single point of the bulk crystal in our DFT code, with a search for lower electronic states (30 atoms): 10 s on 16 vCPUs (AMD EPYC).", "HSE06-D3(BJ) single point of the bulk crystal in our DFT code, with a search for lower electronic states (30 atoms): 23 s on one H200.", "ωB97M-V single point of the bulk crystal in our DFT code, with a search for lower electronic states (30 atoms): 36 s on one H200."]}